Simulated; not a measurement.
{"formula": "Ba7Ca2Mn3Cr2O20", "space_group": "C2/m", "property": "relaxed structure and formation energy", "method": {"name": "r²SCAN+U (U = 1.7 eV on Mn and 1 eV on Cr)", "program": "dft", "known_error": "On oxides and halides with a U in our tests, it missed measured formation enthalpies by 0.03 eV per atom and volumes by 1% on average. Its competing phases and elements may have used any of our builds. Put on one zero, their energies agreed within 0.13 meV per atom in nine of ten, but about one magnetic run in fifty ended in another state."}, "notes": ["A learned potential took the relaxation's first steps, and DFT finished it. No distortion of lower symmetry was looked for, except any that an order of spins or orbitals brings, so the crystal may be unstable against one.", "The hull is built from a list of measured and predicted phases of these elements, in the same method. Most of those were relaxed by a learned potential and then loosely by DFT, which in a few left the potential's cell as it was.", "The energies of the metals with a U, and of O₂, F₂ and Cl₂, each have a shift that is fitted to measured formation enthalpies.", "A label such as Ba1 counts that element's sites, in the structure's order.", "The formation energy is relative to bcc Ba, fcc Ca, Mn's fitted energy, Cr's fitted energy and O₂'s fitted energy.", "Its gap is called direct or indirect in the zone of the magnetic cell, which is twice as large as the crystal's primitive cell and folds its bands.", "In our tests on oxides, the gap in r²SCAN with a U missed measured ones by 0.5 eV on average, and was about as often too wide as too narrow.", "r²SCAN+U can choose the wrong magnetic order, or give one to a crystal that really has none.", "With a U, an order of the d orbitals can distort a crystal far more than it really does."], "caution": "Some of these results are doubtful; see the notes after them.", "values": {"formation_energy_eV_per_atom": -2.732, "energy_above_hull_meV_per_atom": 0, "band_gap_eV": 0.63, "gap_is_direct": true, "least_direct_gap_eV": 0.63, "density_g_per_cm3": 5.36, "volume_Å3_per_atom": 14.84, "magnetic_order": "antiferromagnetic", "kind_of_order_is_decided_in_this_method": true, "net_moment_μB_per_formula_unit": 0.0, "dimensions_of_bonding": 3, "is_polar": false, "nearest_neighbours_Å": {"Cr–O": 1.66, "Mn–O": 1.85, "Ca–O": 2.18, "Ba–O": 2.67}, "neighbours": {"Ba1": "12 O (6 at 2.78 to 2.81 and 6 at 3.30 to 3.40 Å)", "Ba2": "12 O (6 at 2.92, 3 at 2.96 and 3 at 3.07 Å) [BaO₁₂ anticuboctahedron]", "Ba3": "12 O (9 at 2.67 to 2.96 and 3 at 3.67 to 3.70 Å) and 3 Mn at 3.41 Å [BaO₁₂ cuboctahedron]", "Ba4": "10 O at 2.68 to 3.00 Å", "Ca": "6 O (3 at 2.18, 1 at 2.42 and 2 at 2.43 Å) [CaO₆ octahedron, uneven bonds, angles 78 to 95°]", "Mn1 and Mn2": "6 O at 1.85 to 1.99 Å [MnO₆ octahedron, angles 80 to 95°]", "Cr": "4 O (1 at 1.66, 2 at 1.71 and 1 at 1.72 Å) [CrO₄ tetrahedron]", "O1 and O7": "1 Cr at 1.71 to 1.72 Å, 1 Ca at 2.42 to 2.43 Å and 4 Ba (3 at 2.78 to 3.00 and 1 at 3.67 to 3.70 Å)", "O2 and O5": "1 Mn at 1.85 Å, 1 Ca at 2.18 Å and 4 Ba at 2.68 to 3.07 Å", "O3": "1 Cr at 1.66 Å and 4 Ba (1 at 2.73, 1 at 3.30 and 2 at 3.40 Å)", "O4 and O6": "2 Mn at 1.90 to 1.99 Å (81° apart) and 4 Ba at 2.67 to 2.96 Å"}, "shortest_distances_of_other_pairs_Å": {"Mn–Mn": 2.52, "Ba–Mn": 3.22, "Ba–Ca": 3.51, "Ba–Cr": 3.6, "Ba–Ba": 3.92}, "lowest_mixture_of_other_formulas": [{"formula": "Ba6Mn5O16", "space_group": "Cmce", "share_of_atoms": 0.397, "formation_energy_eV_per_atom": -2.586, "structure_is_from": "the Materials Project"}, {"formula": "Ba3Cr2O8", "space_group": "C2", "share_of_atoms": 0.382, "formation_energy_eV_per_atom": -2.686, "structure_is_from": "the Materials Project"}, {"formula": "Ba4CaMn2O9", "space_group": "P321", "share_of_atoms": 0.118, "formation_energy_eV_per_atom": -2.771, "structure_is_by_analogy": true}, {"formula": "CaO", "space_group": "Fm-3m", "share_of_atoms": 0.103, "formation_energy_eV_per_atom": -3.293, "structure_is_from": "the Materials Project"}], "energy_above_that_mixture_meV_per_atom": -13}, "structure": {"cell": {"a": 10.091, "b": 5.83, "c": 17.488, "beta": 101.14}, "sites": [["Ba", "2a", 0, 0, 0], ["Ba", "4i", 0.1456, 0, 0.437], ["Ba", "4i", 0.2271, 0, 0.6801], ["Ba", "4i", 0.388, 0, 0.1652], ["Ca", "4i", 0.0739, 0, 0.2235], ["Mn", "2d", 0, 0.5, 0.5], ["Mn", "4i", 0.4508, 0, 0.3529], ["Cr", "4i", 0.303, 0, 0.909], ["O", "4i", 0.1317, 0, 0.8743], ["O", "4i", 0.278, 0, 0.293], ["O", "4i", 0.3289, 0, 0.0059], ["O", "4i", 0.3769, 0, 0.5698], ["O", "8j", 0.0072, 0.2708, 0.293], ["O", "8j", 0.0966, 0.2804, 0.5698], ["O", "8j", 0.1289, 0.2649, 0.1271]], "relaxed_in": "r²SCAN+U (U = 1.7 eV on Mn and 1 eV on Cr)", "before_relaxation": {"source": "a calculated one from the Materials Project", "space_group": "R-3m", "cell": {"a": 5.898, "c": 52.085}, "sites": [["Ba", "3a", 0, 0, 0], ["Ba", "6c", 0, 0, 0.1459], ["Ba", "6c", 0, 0, 0.2263], ["Ba", "6c", 0, 0, 0.3881], ["Ca", "6c", 0, 0, 0.0746], ["Mn", "3b", 0, 0, 0.5], ["Mn", "6c", 0, 0, 0.4505], ["Cr", "6c", 0, 0, 0.3027], ["O", "6c", 0, 0, 0.335], ["O", "18h", 0.146, 0.854, 0.4767], ["O", "18h", 0.1527, 0.8473, 0.5691], ["O", "18h", 0.1586, 0.8414, 0.709]]}}, "notes_on_the_results": {"notes": ["The crystal's relaxation began in space group R-3m with 34 atoms in the primitive cell, and didn't keep that symmetry.", "Through its 10 to 12 O, each Ba shares faces with 6 to 7 Ba, 1 to 3 Ca, 0 to 6 Mn and 0 to 1 Cr, edges with 0 to 6 Ba and 0 to 6 Cr, and corners with 6 to 9 Ba, 0 to 3 Mn and 0 to 1 Cr. Through its 6 O, Ca shares faces with 8 Ba, and corners with 3 Mn and 3 Cr. Through its 6 O, Mn1 shares faces with 6 Ba and 2 Mn, and corners with 6 Ba. Through its 6 O, Mn2 shares faces with 7 Ba and 1 Mn, and corners with 3 Ba and 3 Ca. Through its 4 O, Cr shares a face with 1 Ba, edges with 6 Ba, and corners with 1 Ba and 3 Ca.", "Another structure of this formula, one from the Materials Project in space group C2, lies 1 meV per atom below the crystal, which counts as a tie, and has nearly the same volume.", "Occupations of the d shells' natural orbitals, out of 1 for each spin, with U = 1 eV on Cr and 1.7 eV on Mn: Mn1, majority 0.99 × 3, 0.49 × 2 and minority 0.34 × 2, 0.14 × 3; Mn2, majority 0.99 × 3, 0.48 × 2 and minority 0.33 × 2, 0.15, 0.14 × 2; Cr, majority 0.97, 0.43, 0.42 × 2, 0.38 and minority 0.39, 0.38, 0.36, 0.34, 0.27.", "The electrons with a U may settle in several states, and this is the lowest that a search found in this cell. The orbitals with a U have less symmetry than the starting structure, and the atoms were free to follow."]}, "run_times": {"relaxation_and_ground_state": ["The learned potential PET-OMat, first guess at the structure, which DFT may not use (34 atoms): 9 s on 4 vCPUs (Intel Xeon).", "r²SCAN+U single point, 5 runs (34 atoms, 25 k-points, spin-polarised): 92 s to 5.7 min each on 4 vCPUs (AMD EPYC), summing to 20 min.", "r²SCAN+U search for the lowest filling of the orbitals, 2 runs (spin-polarised, light settings): 33 s (68 atoms, 6 k-points) and 9.9 min (34 atoms, 16 k-points) on 16 vCPUs (AMD EPYC).", "r²SCAN+U search for the lowest filling of the orbitals (34 atoms, 9 k-points, spin-polarised, light settings): 23 min on 4 vCPUs (AMD EPYC).", "r²SCAN+U single point, 2 runs (34 atoms, 25 k-points, spin-polarised): 70 s to 2.9 min each on 4 vCPUs (AMD EPYC).", "r²SCAN+U single point, 48 runs: from 18 s (34 atoms, 24 k-points, spin-polarised) to 87 s (34 atoms, 42 k-points, spin-polarised, light settings) on 16 vCPUs, summing to 29 min.", "r²SCAN+U relaxation, 8 runs (spin-polarised): from 50 s (34 atoms, 49 k-points, 6 steps) to 4.7 min (34 atoms, 50 k-points, 16 steps) on 16 vCPUs (AMD EPYC), summing to 12 min.", "r²SCAN+U single point with band energies, 2 runs (68 atoms, 49 k-points, spin-polarised): 2.0 min (bands at 32 k-points) and 2.5 min (bands at 53 k-points) on 16 vCPUs (AMD EPYC).", "Together these used 18 vCPU-hours."]}}